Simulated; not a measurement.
{"formula": "Zr2PdCu", "space_group": "P4/mmm", "property": "relaxed structure and formation energy", "method": {"name": "r²SCAN", "program": "dft", "known_error": "On alloys and other crystals with few anions or none in our tests, it missed measured formation enthalpies by 0.05 eV per atom and volumes by 1.5% on average. Its competing phases and elements may have used any of our builds. Put on one zero, their energies agreed within 0.13 meV per atom in nine of ten, but about one magnetic run in fifty ended in another state."}, "notes": ["A learned potential took the relaxation's first steps, and DFT finished it. No distortion of lower symmetry was looked for, except any that an order of spins or orbitals brings, so the crystal may be unstable against one.", "The hull is built from a list of measured and predicted phases of these elements, in the same method. Most of those were relaxed by a learned potential and then loosely by DFT, which in a few left the potential's cell as it was.", "In our tests the cohesive energies of 22 transition metals missed by 0.4 eV per atom on average, and a compound carries its elements' errors in proportion.", "The states at the Fermi level are averaged over about 0.1 eV.", "The formation energy is relative to ω-Zr (lower in r²SCAN than its usual form), fcc Pd (ferromagnetic in r²SCAN, unlike the real metal; the moments lower that metal by about 10 meV per Pd atom) and fcc Cu.", "Our list of phases has no other structure of this formula, so none was compared."], "caution": "Some of these results are doubtful; see the notes after them.", "structure": {"cell": {"a": 4.597, "c": 3.408}, "sites": [["Zr", "2e", 0, 0.5, 0.5], ["Pd", "1a", 0, 0, 0], ["Cu", "1c", 0.5, 0.5, 0]], "relaxed_in": "r²SCAN", "before_relaxation": {"source": "a calculated one from the Alexandria database", "space_group": "P4/mmm", "cell": {"a": 4.611, "c": 3.446}, "sites": [["Zr", "2e", 0, 0.5, 0.5], ["Pd", "1a", 0, 0, 0], ["Cu", "1c", 0.5, 0.5, 0]]}}, "values": {"formation_energy_eV_per_atom": -0.336, "energy_above_hull_meV_per_atom": 90, "cohesive_energy_eV_per_atom": 5.18, "band_gap_eV": 0.0, "states_at_fermi_level_per_eV_per_atom": 0.94, "unenhanced_sommerfeld_coefficient_mJ_per_K2_per_mol_of_atoms": 2.22, "density_g_per_cm3": 8.12, "volume_Å3_per_atom": 18.01, "magnetic_order": "antiferromagnetic", "kind_of_order_is_decided_in_this_method": false, "net_moment_μB_per_formula_unit": 0.0, "dimensions_of_bonding": 3, "is_polar": false, "nearest_neighbours_Å": {"Zr–Cu": 2.86, "Zr–Pd": 2.86}, "neighbours": {"Zr": "4 Pd at 2.86 Å, 4 Cu at 2.86 Å and 6 Zr (4 at 3.25 and 2 at 3.41 Å)", "Pd": "8 Zr at 2.86 Å and 4 Cu at 3.25 Å", "Cu": "8 Zr at 2.86 Å and 4 Pd at 3.25 Å"}, "shortest_distances_of_other_pairs_Å": {"Pd–Pd": 3.41, "Cu–Cu": 3.41}, "lowest_mixture_of_other_formulas": [{"formula": "Zr7Cu10", "space_group": "Cmce", "share_of_atoms": 0.425, "formation_energy_eV_per_atom": -0.183, "structure_is_from": "the Materials Project"}, {"formula": "ZrPd", "space_group": "Cmcm", "share_of_atoms": 0.35, "formation_energy_eV_per_atom": -0.68, "structure_is_from": "the Materials Project"}, {"formula": "Zr2Pd", "space_group": "I4/mmm", "share_of_atoms": 0.225, "formation_energy_eV_per_atom": -0.49, "structure_is_from": "the Materials Project"}], "energy_above_that_mixture_meV_per_atom": 90}, "notes_on_the_results": {"notes": ["The magnetic order is undecided, since the lowest states are too close to rank with confidence. DFT often gives a metal weak moments that the real one lacks, so this one's may not be real."]}, "run_times": {"relaxation_and_ground_state": ["The learned potential PET-MAD, first guess at the structure, which DFT may not use (4 atoms): 9 s on 4 vCPUs (Intel Xeon).", "r²SCAN single point, 8 runs: from 5 s (4 atoms, 175 k-points, spin-polarised) to 42 s (8 atoms, 216 k-points, spin-polarised, light settings) on 4 vCPUs (Intel Xeon), summing to 2.2 min.", "r²SCAN single point (8 atoms, 1,400 k-points, spin-polarised): 29 s on 16 vCPUs (Intel Xeon).", "r²SCAN relaxation (4 atoms, 504 k-points, spin-polarised, 7 steps): 18 s on 4 vCPUs (Intel Xeon).", "r²SCAN relaxation, 2 runs (spin-polarised): 30 s (4 atoms, 2,800 k-points, 6 steps) and 60 s (8 atoms, 1,400 k-points, 5 steps) on 16 vCPUs (Intel Xeon).", "r²SCAN single point with band energies (8 atoms, 1,400 k-points, bands at 157 k-points, spin-polarised): 35 s on 16 vCPUs (Intel Xeon).", "Together these used 52 vCPU-minutes."]}}